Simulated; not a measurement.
{"formula": "BaPtSn3", "space_group": "I4mm", "property": "surface energy and work function", "of": {"face": "(0 0 1)", "terminations": ["Ba, with Sn at 0.95 Å beneath it as cut", "Pt, with 2 Sn at 1.10 Å beneath it as cut"]}, "method": {"name": "r²SCAN on a slab", "program": "dft", "known_error": "In our r²SCAN tests, work functions were 0.2 eV too low on average and up to 0.7 (37 faces of 16 crystals), and five elements' mean surface energies within 21% of measurement; compounds' are untested."}, "notes": ["The surface stress is rough: in our test on one face of a metal, it went from 0.8 to 1.9 N/m with the mesh and the thickness.", "The cut breaks 16.4 Ba–Pt (3.88 Å), 16.4 Ba–Sn (3.73 Å) and 4.1 Pt–Sn (2.65 Å) bonds per nm², for the two new faces together.", "The slab's two sides differ, so its energy and stress are their means, and any pair of numbers is in the order of the terminations.", "The slab is bare and stoichiometric. A learned potential (PET-OMat) chose its cut and starting positions, from which r²SCAN relaxed it, with its middle held. A reconstruction may have been missed, and no other thickness was tried.", "The values leave out spin–orbit coupling."], "caution": "Some of these results are doubtful; see the notes after them.", "values": {"mean_surface_energy_J_per_m2": 0.83, "work_function_eV": [2.12, 4.9], "mean_tensile_surface_stress_averaged_over_directions_N_per_m": -0.7, "outer_atoms_move_out_from_slab_middle_A": [{"Ba": -0.23}, {"Pt": -0.25}]}, "structure": {"cell": {"a": 4.937, "c": 11.144}, "sites": [["Ba", "2a", 0, 0, 0], ["Pt", "2a", 0, 0, 0.3474], ["Sn", "2a", 0, 0, 0.5851], ["Sn", "4b", 0, 0.5, 0.2486]], "relaxed_in": "r²SCAN", "starting_structure": "a calculated one from the Materials Project", "slab": {"atoms": 15, "thickness_A": 16.7, "surface_cell": {"a": 4.94, "b": 4.94, "gamma": 90.0}}}, "ground_state": {"method": "r²SCAN", "program": "dft", "energy_above_hull_meV_per_atom": 0, "magnetic_order": "none"}, "notes_on_the_results": {"notes": ["The final run, on a finer mesh than the relaxation's, leaves forces of up to 0.08 eV/Å, so the moves are rough.", "Another cut of this face gives 0.84 J/m², as the mean of its two sides."]}, "run_times": {"this_property": ["The learned potential PET-OMat, first guess at the structure, which DFT may not use (5 atoms): 10 s on 4 vCPUs (Intel Xeon).", "The learned potential PET-OMat, screening and relaxations of candidate slabs, 3 runs (at most 112 atoms): from 30 s (1 face) to 2.2 min (12 faces) on 16 vCPUs (AMD EPYC), summing to 3.2 min.", "r²SCAN relaxation in a fixed cell, 5 runs (cell with vacuum): from 16 s (15 atoms, 64 k-points, 4 steps) to 88 s (25 atoms, 36 k-points, 5 steps) on 16 vCPUs (AMD EPYC), summing to 4.5 min.", "r²SCAN single point, 6 runs: from 39 s (10 atoms, 768 k-points) to 93 s (30 atoms, 54 k-points, cell with vacuum) on 16 vCPUs (AMD EPYC), summing to 5.9 min.", "r²SCAN single point, 4 runs: from 32 s (15 atoms, 121 k-points, cell with vacuum) to 2.0 min (5 atoms, 1,584 k-points) on 4 vCPUs (AMD EPYC), summing to 4.9 min.", "Together these used 4.0 vCPU-hours.", "These runs were for 5 cuts of its faces together."]}}